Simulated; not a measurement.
{"material": "amorphous Mg₂Y₂O₅ on InGaAs₂", "family": "amorphous insulators on silicon, germanium and other cubic channels", "design": {"channel": "InGaAs2", "host": "Y", "guest": "Mg", "share": 0.5, "nitrogen": 0}, "what": "one cell of amorphous Mg₂Y₂O₅", "formula": "Mg24Y24O60", "method": "Quenched from the melt with the learned potential PET-MAD, which also gave the vibrations, and relaxed with its cell in r²SCAN (our DFT code). The gap with vibrations is from one snapshot, so its difference from the gap at rest is noisy. A gap is at Γ. It passes over one filled level for every 20 anions, and up to as many empty ones that are spread over fewer than ten atoms. The optical permittivity is from r²SCAN in VASP.", "check_against_measurements": {"summary": "This method failed its check, against internal photoemission from one group on 12 channels and photoemission from seven groups on silicon. Between channels, a change in the insulator's conduction edge over the channel's valence edge was 0.68 eV off (root mean square), where 0.5 was allowed and predicting no change gives 0.70. A change of insulator was 0.69 eV off for electrons, against 0.64, and 0.87 for holes, against 0.92. Without silica, both were about twice as far off as predicting no change. Against internal photoemission, the conduction edges of insulators other than silica lay 0.5 eV too low on silicon, on average, and 0.5 eV too high on germanium. Barriers for holes were 0.7 eV too high on average, and Al₂O₃'s and HfO₂'s on silicon 0.9 to 2.3 eV too high. Nine of the alloy channels weren't compared, SiGe among them. The channel's gap, which the barrier for electrons subtracts, is unchecked, as are the density, the permittivity and the bonds.", "properties": {}}, "caveats": ["By our own rule, a cell is partly crystallised if its cations' strongest Bragg peak is over half a perfect crystal's. Glassy ones have 0.15 to 0.4 of it, and some lie between.", "The hybrid's gaps of these glasses can miss those of real films by about 2 eV either way. Silica's is 9.9 eV against a measured 8.9 (Afanas'ev and Stesmans, 2000)."], "quench_ps": 14.1, "partly_crystallised": false, "density_g_cm3": 4.124, "optical_permittivity_zz": 3.437, "gap_ev": {"r2scan": 3.739, "hse06": 4.703, "dielectric_dependent_pbe0": 5.8, "dielectric_dependent_pbe0_with_vibrations": 5.365}, "cations": {"Mg": {"anions_around": 4.417, "median_bond_angstrom": 2.007}, "Y": {"anions_around": 6.25, "median_bond_angstrom": 2.29}}, "largest_force_left_ev_angstrom": 0.025, "structure_from_learned_potential": {"lattice_angstrom": [[11.431, 0.0, 0.0], [0.0, 11.431, 0.0], [0.0, 0.0, 11.431]], "sites_fractional": [["Mg", 0.7485, 0.2418, 0.1112], ["O", 0.4964, 0.0441, 0.916], ["O", 0.9338, 0.2072, 0.8508], ["Mg", 0.8601, 0.7395, 0.6052], ["Y", 0.1216, 0.9489, 0.2522], ["O", 0.3419, 0.5497, 0.799], ["O", 0.3918, 0.3654, 0.3565], ["Y", 0.2363, 0.3605, 0.9951], ["O", 0.649, 0.1796, 0.6948], ["O", 0.5725, 0.6208, 0.5215], ["O", 0.2614, 0.8046, 0.2255], ["O", 0.0456, 0.3438, 0.3665], ["O", 0.0429, 0.9081, 0.8386], ["O", 0.3322, 0.9525, 0.6517], ["Y", 0.9902, 0.5271, 0.7051], ["Mg", 0.955, 0.4586, 0.463], ["Y", 0.2498, 0.0802, 0.5156], ["O", 0.8126, 0.7504, 0.7681], ["Mg", 0.7457, 0.2439, 0.3602], ["Mg", 0.5684, 0.0039, 0.3175], ["O", 0.0356, 0.9878, 0.0868], ["Mg", 0.9639, 0.3628, 0.9197], ["Mg", 0.991, 0.1742, 0.36], ["Y", 0.5984, 0.7471, 0.2088], ["Y", 0.716, 0.5562, 0.4051], ["Y", 0.4711, 0.0648, 0.7278], ["O", 0.1601, 0.1258, 0.3326], ["Y", 0.2083, 0.3926, 0.4359], ["O", 0.0267, 0.5489, 0.1099], ["O", 0.8497, 0.5772, 0.5536], ["O", 0.3537, 0.2631, 0.1171], ["O", 0.5385, 0.7069, 0.8036], ["Mg", 0.3552, 0.9087, 0.3211], ["Mg", 0.5183, 0.3243, 0.8846], ["O", 0.1277, 0.6674, 0.748], ["Y", 0.5018, 0.5675, 0.6865], ["O", 0.8518, 0.4605, 0.8184], ["O", 0.8116, 0.8707, 0.5099], ["O", 0.0932, 0.0261, 0.6103], ["Y", 0.7288, 0.0331, 0.5668], ["Mg", 0.1997, 0.6072, 0.8912], ["O", 0.1104, 0.5318, 0.5403], ["Mg", 0.9064, 0.6503, 0.1889], ["Mg", 0.0495, 0.8432, 0.9914], ["Y", 0.1536, 0.7184, 0.4365], ["Y", 0.7123, 0.4658, 0.9508], ["O", 0.3992, 0.199, 0.6059], ["Mg", 0.5785, 0.9296, 0.0099], ["O", 0.2184, 0.9057, 0.4268], ["O", 0.3581, 0.2533, 0.8698], ["Y", 0.992, 0.182, 0.6644], ["Mg", 0.4461, 0.8399, 0.5533], ["Mg", 0.8821, 0.9025, 0.8039], ["O", 0.5463, 0.5669, 0.2728], ["Mg", 0.3139, 0.859, 0.071], ["O", 0.9452, 0.9639, 0.3263], ["O", 0.1699, 0.2585, 0.5869], ["O", 0.8963, 0.7871, 0.0596], ["O", 0.1248, 0.4228, 0.8321], ["O", 0.6453, 0.115, 0.4167], ["O", 0.5766, 0.9254, 0.6433], ["O", 0.0734, 0.2832, 0.0469], ["O", 0.8479, 0.0362, 0.7151], ["O", 0.8683, 0.218, 0.2476], ["O", 0.9284, 0.3603, 0.6123], ["O", 0.8404, 0.3797, 0.0523], ["O", 0.3103, 0.0202, 0.1282], ["O", 0.5175, 0.4514, 0.0028], ["O", 0.8727, 0.5036, 0.3119], ["Y", 0.5074, 0.2451, 0.4536], ["Y", 0.4628, 0.6298, 0.961], ["O", 0.2878, 0.5369, 0.0396], ["Y", 0.845, 0.957, 0.1527], ["Y", 0.9679, 0.3835, 0.1922], ["Y", 0.1811, 0.6393, 0.1631], ["O", 0.8243, 0.101, 0.0394], ["O", 0.7164, 0.9113, 0.9018], ["Y", 0.2883, 0.3365, 0.7074], ["Y", 0.4177, 0.5767, 0.416], ["O", 0.3288, 0.7058, 0.5489], ["O", 0.6748, 0.3637, 0.4784], ["O", 0.7698, 0.7205, 0.2859], ["O", 0.5997, 0.431, 0.7703], ["O", 0.4093, 0.0821, 0.3617], ["O", 0.8948, 0.1323, 0.5001], ["O", 0.6465, 0.9406, 0.1734], ["Mg", 0.6494, 0.8229, 0.7597], ["Mg", 0.3047, 0.1539, 0.2403], ["O", 0.6673, 0.6448, 0.0266], ["O", 0.5022, 0.8437, 0.3689], ["Y", 0.7417, 0.3572, 0.6607], ["O", 0.2407, 0.5668, 0.3357], ["Mg", 0.9679, 0.9641, 0.5103], ["O", 0.3537, 0.4635, 0.5765], ["Mg", 0.3831, 0.1281, 0.009], ["Mg", 0.7766, 0.7463, 0.9459], ["Y", 0.1522, 0.8616, 0.6981], ["Mg", 0.9931, 0.1339, 0.0036], ["O", 0.6592, 0.2654, 0.9544], ["O", 0.031, 0.738, 0.2882], ["O", 0.472, 0.7974, 0.0591], ["O", 0.6268, 0.2824, 0.2352], ["Mg", 0.8887, 0.8043, 0.372], ["Y", 0.7485, 0.1203, 0.8652], ["O", 0.0231, 0.7963, 0.5573], ["Y", 0.4898, 0.3915, 0.1843], ["Mg", 0.2464, 0.5912, 0.6491], ["O", 0.1978, 0.7552, 0.9939]]}, "structure_after_r2scan": {"lattice_angstrom": [[11.425, -0.295, 0.379], [-0.295, 11.204, -0.261], [0.379, -0.261, 11.591]], "sites_fractional": [["Mg", 0.7345, 0.2385, 0.0961], ["O", 0.4867, 0.0337, 0.9145], ["O", 0.9382, 0.2118, 0.8468], ["Mg", 0.839, 0.7427, 0.5911], ["Y", 0.1335, 0.9545, 0.2405], ["O", 0.3468, 0.5401, 0.7832], ["O", 0.3734, 0.3164, 0.3474], ["Y", 0.2376, 0.3551, 0.0003], ["O", 0.6582, 0.1783, 0.6959], ["O", 0.5626, 0.6621, 0.5247], ["O", 0.2666, 0.8026, 0.2401], ["O", 0.0433, 0.3464, 0.3588], ["O", 0.0659, 0.9174, 0.8373], ["O", 0.3482, 0.9594, 0.6362], ["Y", 0.9715, 0.5698, 0.6993], ["Mg", 0.9392, 0.4383, 0.4708], ["Y", 0.2503, 0.0924, 0.5189], ["O", 0.8215, 0.7523, 0.7598], ["Mg", 0.746, 0.248, 0.3374], ["Mg", 0.5632, 0.9966, 0.3258], ["O", 0.0414, 0.0042, 0.0856], ["Mg", 0.9738, 0.3729, 0.9205], ["Mg", 0.9945, 0.1661, 0.353], ["Y", 0.6112, 0.7346, 0.1911], ["Y", 0.7032, 0.5527, 0.4087], ["Y", 0.4758, 0.0744, 0.7291], ["O", 0.1665, 0.1291, 0.3401], ["Y", 0.2072, 0.3917, 0.433], ["O", 0.0249, 0.5405, 0.1168], ["O", 0.8404, 0.5784, 0.5433], ["O", 0.3525, 0.2613, 0.1116], ["O", 0.5394, 0.7015, 0.7861], ["Mg", 0.3407, 0.8937, 0.3621], ["Mg", 0.5173, 0.3231, 0.8977], ["O", 0.1359, 0.6676, 0.7576], ["Y", 0.5131, 0.5493, 0.6674], ["O", 0.8696, 0.4808, 0.8364], ["O", 0.818, 0.8681, 0.4941], ["O", 0.099, 0.0296, 0.6274], ["Y", 0.7426, 0.0366, 0.5584], ["Mg", 0.2014, 0.5976, 0.8904], ["O", 0.1001, 0.5371, 0.5419], ["Mg", 0.9144, 0.6645, 0.1583], ["Mg", 0.0574, 0.8554, 0.9866], ["Y", 0.1297, 0.7088, 0.4405], ["Y", 0.7187, 0.4688, 0.9586], ["O", 0.4013, 0.2073, 0.6128], ["Mg", 0.5722, 0.9328, 0.0164], ["O", 0.1772, 0.9092, 0.4357], ["O", 0.3585, 0.2487, 0.8664], ["Y", 0.9943, 0.1933, 0.6627], ["Mg", 0.4738, 0.8306, 0.5647], ["Mg", 0.9345, 0.8955, 0.7465], ["O", 0.5461, 0.5615, 0.2808], ["Mg", 0.3239, 0.8517, 0.083], ["O", 0.9536, 0.965, 0.3172], ["O", 0.1723, 0.2698, 0.5867], ["O", 0.8999, 0.7963, 0.055], ["O", 0.1422, 0.4141, 0.846], ["O", 0.6481, 0.1226, 0.4223], ["O", 0.5903, 0.9303, 0.6502], ["O", 0.0652, 0.2841, 0.0478], ["O", 0.85, 0.0265, 0.7072], ["O", 0.8706, 0.1843, 0.2385], ["O", 0.9151, 0.3668, 0.6222], ["O", 0.8305, 0.3857, 0.0666], ["O", 0.3062, 0.0189, 0.1302], ["O", 0.5186, 0.4522, 0.0188], ["O", 0.8184, 0.4124, 0.3512], ["Y", 0.5037, 0.2515, 0.4566], ["Y", 0.473, 0.6206, 0.9451], ["O", 0.29, 0.5419, 0.0286], ["Y", 0.8527, 0.9885, 0.1584], ["Y", 0.958, 0.3725, 0.1946], ["Y", 0.1838, 0.6357, 0.1666], ["O", 0.8231, 0.104, 0.0267], ["O", 0.7038, 0.9121, 0.9059], ["Y", 0.2886, 0.346, 0.715], ["Y", 0.4133, 0.6236, 0.4119], ["O", 0.302, 0.7297, 0.5456], ["O", 0.6172, 0.404, 0.5307], ["O", 0.7746, 0.6912, 0.2735], ["O", 0.6006, 0.4432, 0.7922], ["O", 0.4056, 0.0654, 0.3707], ["O", 0.9167, 0.125, 0.5013], ["O", 0.6496, 0.9351, 0.1808], ["Mg", 0.6532, 0.8294, 0.7642], ["Mg", 0.3202, 0.1598, 0.2521], ["O", 0.6751, 0.6538, 0.018], ["O", 0.4921, 0.8271, 0.3755], ["Y", 0.7294, 0.36, 0.6706], ["O", 0.2447, 0.5651, 0.3338], ["Mg", 0.9972, 0.9597, 0.5003], ["O", 0.3526, 0.4782, 0.5567], ["Mg", 0.37, 0.1201, 0.0059], ["Mg", 0.7868, 0.7669, 0.9364], ["Y", 0.1786, 0.8632, 0.6889], ["Mg", 0.9964, 0.132, 0.9844], ["O", 0.6585, 0.2617, 0.9481], ["O", 0.0245, 0.7252, 0.2897], ["O", 0.4758, 0.7849, 0.0595], ["O", 0.6186, 0.2721, 0.234], ["Mg", 0.8805, 0.8068, 0.3486], ["Y", 0.7536, 0.1074, 0.8588], ["O", 0.0126, 0.7923, 0.5933], ["Y", 0.486, 0.3856, 0.1918], ["Mg", 0.2463, 0.5938, 0.6432], ["O", 0.192, 0.7585, 0.0116]]}, "run_times": ["r²SCAN and HSE06 on the channel's crystal in our DFT code (8 atoms): 279 s on 16 vCPUs (AMD EPYC).", "melt, quench and vibrations of the glass with PET-MAD, 6 runs (108 atoms): 1,428 to 1,977 s each on 4 vCPUs (AMD EPYC).", "r²SCAN relaxation of the glass in our DFT code, 6 runs (108 atoms): 84 to 479 s each on 16 vCPUs (AMD EPYC, Intel Xeon).", "levels of the glass in our DFT code, once with HSE06 and twice with dielectric-dependent PBE0, 6 runs (108 atoms): 195 to 563 s each on 16 vCPUs (AMD EPYC, Intel Xeon).", "melt and quench of the insulator on the channel with PET-MAD, 10 runs (253 atoms): 1,013 to 1,316 s each on 16 vCPUs (AMD EPYC).", "r²SCAN relaxation of the stack in our DFT code, 10 runs (253 atoms): 282 to 669 s each on 16 vCPUs (AMD EPYC, Intel Xeon)."]}